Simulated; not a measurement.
{"formula": "LaMg2AuSn", "space_group": "I4mm", "property": "electron–phonon coupling and superconductivity", "method": {"name": "Harmonic phonons and their coupling to the electrons by linear response in r²SCAN, without spin–orbit coupling, and then the isotropic Eliashberg equations, with an assumed μ* of 0.13, the conventional value (arXiv:cond-mat/9604124), which we take at the phonons' root mean square energy", "program": "dft", "known_error": "In our tests on 39 superconductors it gave 0.3 to 5.5 times the measured transition temperature, and typically 1.3 times, on 20 its λ was typically 1.5 times the value inferred from experiment, and a few metals that hardly superconduct, or don't, got transitions of up to 12 K."}, "notes": ["The mesh of phonons stands for a supercell 11 Å wide. The electrons' smearing of 0.4 eV, with which the phonons were calculated, can hide a weak charge-density wave. For the sums over the Fermi surface, the phonons and their coupling were interpolated onto a much denser mesh.", "Spin–orbit coupling is left out, which may matter with Au.", "A transition temperature of zero means that none was found down to 0.1 K."], "caution": "Some of these results are doubtful; see the notes after them.", "values": {"electron_phonon_coupling_lambda": 0.35, "lambda_by_the_element_that_moves": {"La": 0.1, "Mg": 0.06, "Au": 0.12, "Sn": 0.07}, "three_lowest_branches_share_of_lambda_percent": 42, "most_strongly_coupled_share_of_the_zone_that_gives_half_of_lambda_percent": 42, "superconducting_temperature_K": 0.0, "superconducting_temperature_at_other_mu_star_K": {"0.10": 0.17, "0.16": 0}, "superconducting_temperature_anisotropic_K": 0.0, "sommerfeld_coefficient_with_phonon_enhancement_mJ_per_K2_per_mol_of_formula_units": 6.6, "states_of_both_spins_at_fermi_level_per_eV_per_atom": 0.41, "plasma_energy_eV": 3.5, "root_mean_square_fermi_speed_1e6_m_per_s": 0.53, "coupling_weighted_logarithmic_mean_phonon_energy_meV": 10, "coupling_weighted_root_mean_square_phonon_energy_meV": 15, "lambda_times_mean_square_phonon_energy_meV2": 74, "phonon_energy_below_which_half_of_lambda_lies_meV": 8.7, "highest_phonon_energy_meV": 35}, "structure": {"cell": {"a": 4.488, "c": 12.33}, "sites": [["La", "2a", 0, 0, 0], ["Mg", "4b", 0, 0.5, 0.2502], ["Au", "2a", 0, 0, 0.373], ["Sn", "2a", 0, 0, 0.5947]], "relaxed_in": "r²SCAN", "starting_structure": "a calculated one from the Open Quantum Materials Database"}, "ground_state": {"method": "r²SCAN", "program": "dft", "energy_above_hull_meV_per_atom": 0, "magnetic_order": "none"}, "notes_on_the_results": {"notes": ["The density of states is averaged over much less than 0.1 eV, and a mean over that range differs from it.", "With an eighth of the points on the mesh for the Fermi surface, λ comes out within 1%. The full mesh's density of states is within 3% of the converged one. The phonons' own mesh wasn't refined. The phonons were calculated directly at none of the wavevectors that would double the primitive cell, so an instability there could be missed."]}, "run_times": {"this_property": ["r²SCAN single point, 2 runs (5 atoms): 10 s (75 k-points) and 30 s (800 k-points) on 4 vCPUs (Intel Xeon).", "r²SCAN relaxation (5 atoms, 288 k-points, 2 steps): 18 s on 4 vCPUs (Intel Xeon).", "r²SCAN DFPT electron–phonon coupling with its ground state, Boltzmann resistivity and Eliashberg equations (5 atoms, 243 k-points, 9-point q-mesh, 4,608-point fine k- and q-mesh): 30 min on 16 vCPUs (Intel Xeon).", "Together these used 8.2 vCPU-hours."]}}